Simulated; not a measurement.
{"material": "Pd(111) on Ta₃N₅(110) (pseudobrookite structure)", "family": "metal films on covalent crystals", "design": {"metal": "Pd(111)", "substrate": "Ta3N5(110)"}, "interface": "Pd(111) on Ta₃N₅(110) (pseudobrookite structure)", "metal_structure": "fcc", "model": "A clean film on a clean face, at 0 K. It is strained to a common cell with at least six of its atoms to a layer, and never to a smaller one or a multiple of that, even where the two lattices match, so it usually meets the face at many different sites. The work of adhesion is the work to part them, or twice the metal's surface energy if that is less. The contact angle follows from it by the Young–Dupré equation.", "method": "r²SCAN+rVV10 with PAW at 450 eV, in the DFT code. The learned potential PET-MAD searched for the face's reconstruction and the film's placing, and DFT relaxed the lowest that it found, with the ceramic's lower half held and the film's outer layers rigid. There is no dipole correction. Each material's crystal and surface energy, and an insulator's band edges, were calculated once beforehand, and aren't among this design's timed runs.", "check_against_measurements": {"summary": "This method failed its check. The work of adhesion was compared with published wetting, mostly read at second hand. Nearly all is of liquid drops, whose works were divided by 0.78, the median ratio of the liquids' measured tensions to the calculated surface energies. On 27 pairs, changes were 0.65 J/m² off, where 0.45 was allowed and predicting none gives 0.61, and the values were 0.7 J/m² too high on average, perhaps because the measured faces were oxidised. Changes of metal on one crystal were 0.44 off, against 0.70, and changes of crystal 0.92, against 0.36. The angle was not scored, and the height and the barrier are unchecked. Only six of the listed crystals were compared, and no film of Sb, Bi or a compound.", "properties": {}}, "warnings": ["A barrier below about 1 eV may be no barrier at all, since r²SCAN's Fermi level stops near its own conduction edge, which lies up to 0.8 eV below HSE06's."], "work_of_adhesion_J_per_m2": 1.86, "work_to_part_J_per_m2": 1.86, "work_to_part_before_sides_relax_J_per_m2": 2.16, "work_to_part_by_PET_MAD_J_per_m2": 1.45, "given_back_as_sides_relax_J_per_m2": {"film": 0.05, "ceramic": 0.25}, "contact_angle_degrees": 91, "metal_surface_energy_J_per_m2": 1.89, "ceramic_surface_energy_mean_of_both_faces_J_per_m2": 1.48, "first_layer_above_highest_ceramic_atom_angstrom": 1.8, "first_layer_to_nearest_ceramic_atom": {"Pd–N": {"least_angstrom": 2.01, "mean_angstrom": 2.61, "film_atoms": 18, "film_atoms_near_the_least": 8, "near_means_within_angstrom": 0.35}, "Pd–Ta": {"least_angstrom": 2.56, "mean_angstrom": 3.05, "film_atoms": 18, "film_atoms_near_the_least": 9, "near_means_within_angstrom": 0.35}}, "in_the_top_angstrom_of_a_cell_of_the_bare_face": "5 N and 3 Ta", "area_angstrom2": 112.4, "film_principal_strains": [0.0135, -0.0603], "angle_as_laid_between_film_shortest_in_plane_bond_and_face_shortest_repeat_degrees": 0.0, "k_mesh": [5, 2, 1], "electron_barrier_with_HSE06_edges_eV": 0.87, "ceramic_HSE06_gap_on_its_mesh_eV": 2.29, "barrier_range_over_the_middle_atoms_eV": 0.16, "barrier_definition": "The bulk's HSE06 conduction edge, lined up on the electrostatic potential at the slab's middle atoms, less the slab's r²SCAN+rVV10 Fermi level. The range is the span of those atoms' line-ups. That span is between single sites of a thin, relaxed slab, and isn't the mean's error. In 173 test designs the innermost atoms alone moved the mean by at most about 0.25 eV.", "bulk_HSE06_and_r2SCAN_edges_seconds_on_16_CPUs": 50, "crystals": ["Ta₃N₅ is indexed in Cmcm, with a = 3.869 Å, b = 10.242 Å, c = 10.269 Å, as DFT relaxed it. It started from the Crystallography Open Database's entry 1005006, which PET-MAD relaxed first."], "structure_relaxed_by_PET_MAD": {"cell_angstrom": [[0.0, 5.474, 0.0], [-20.538, 0.0, 0.0], [0.0, 0.0, 29.244]], "elements": ["N", "N", "N", "N", "N", "N", "Ta", "Ta", "Ta", "Ta", "Ta", "Ta", "N", "N", "N", "N", "N", "N", "N", "N", "Ta", "Ta", "Ta", "Ta", "Ta", "Ta", "N", "N", "N", "N", "N", "N", "N", "N", "N", "N", "N", "N", "Ta", "Ta", "Ta", "Ta", "Ta", "Ta", "N", "N", "N", "N", "N", "N", "N", "N", "Ta", "Ta", "Ta", "Ta", "Ta", "Ta", "N", "N", "N", "N", "N", "N", "N", "N", "N", "N", "N", "N", "Ta", "Ta", "Ta", "Ta", "Ta", "Ta", "N", "N", "N", "N", "N", "N", "N", "N", "Ta", "Ta", "Ta", "Ta", "Ta", "Ta", "N", "N", "N", "N", "N", "N", "Pd", "Pd", "Pd", "Pd", "Pd", "Pd", "Pd", "Pd", "Pd", "Pd", "Pd", "Pd", "Pd", "Pd", "Pd", "Pd", "Pd", "Pd", "Pd", "Pd", "Pd", "Pd", "Pd", "Pd", "Pd", "Pd", "Pd", "Pd", "Pd", "Pd", "Pd", "Pd", "Pd", "Pd", "Pd", "Pd", "Pd", "Pd", "Pd", "Pd", "Pd", "Pd", "Pd", "Pd", "Pd", "Pd", "Pd", "Pd", "Pd", "Pd", "Pd", "Pd", "Pd", "Pd", "Pd", "Pd", "Pd", "Pd", "Pd", "Pd", "Pd", "Pd", "Pd", "Pd", "Pd", "Pd", "Pd", "Pd", "Pd", "Pd", "Pd", "Pd"], "positions_angstrom": [[-0.776, 0.036, 5.5], [-11.045, 0.036, 5.5], [-4.36, 0.037, 5.501], [-14.629, 0.037, 5.501], [-7.702, 4.826, 5.829], [-17.972, 4.826, 5.829], [-2.567, 4.678, 6.057], [-12.836, 4.678, 6.057], [-5.754, 4.143, 6.212], [-16.023, 4.143, 6.212], [-9.651, 4.142, 6.213], [-19.92, 4.142, 6.213], [-1.256, 3.118, 6.431], [-11.525, 3.118, 6.431], [-3.881, 3.115, 6.414], [-14.15, 3.115, 6.414], [-9.062, 2.206, 6.679], [-19.332, 2.206, 6.679], [-6.342, 2.207, 6.684], [-16.611, 2.207, 6.684], [-4.527, 1.451, 7.017], [-14.796, 1.451, 7.017], [-0.609, 1.45, 7.02], [-10.878, 1.45, 7.02], [-7.702, 0.859, 7.236], [-17.971, 0.859, 7.236], [-2.568, 0.352, 7.558], [-12.837, 0.352, 7.558], [-9.551, 5.156, 7.774], [-19.82, 5.156, 7.774], [-5.855, 5.155, 7.775], [-16.124, 5.155, 7.775], [-0.764, 1.585, 9.109], [-11.033, 1.585, 9.109], [-4.371, 1.586, 9.109], [-14.64, 1.586, 9.109], [-7.702, 0.893, 9.326], [-17.972, 0.893, 9.326], [-2.568, 0.529, 9.588], [-12.837, 0.529, 9.588], [-5.751, 5.379, 9.769], [-16.02, 5.379, 9.769], [-9.652, 5.379, 9.769], [-19.921, 5.379, 9.769], [-1.223, 4.551, 10.082], [-11.492, 4.551, 10.082], [-3.912, 4.551, 10.082], [-14.181, 4.551, 10.082], [-9.047, 3.656, 10.41], [-19.314, 3.653, 10.403], [-6.354, 3.645, 10.402], [-16.626, 3.651, 10.402], [-4.517, 2.814, 10.696], [-14.783, 2.813, 10.689], [-0.614, 2.812, 10.691], [-10.889, 2.809, 10.693], [-7.704, 2.193, 10.91], [-17.969, 2.195, 10.897], [-2.566, 1.836, 11.138], [-12.825, 1.825, 11.152], [-9.507, 1.16, 11.36], [-19.775, 1.158, 11.356], [-5.92, 1.141, 11.387], [-16.165, 1.16, 11.352], [-0.757, 3.005, 12.733], [-11.006, 2.987, 12.756], [-4.376, 3.022, 12.75], [-14.635, 3.008, 12.723], [-7.708, 2.341, 12.982], [-17.967, 2.311, 12.965], [-2.556, 1.884, 13.2], [-12.826, 1.898, 13.229], [-5.75, 1.314, 13.458], [-16.002, 1.272, 13.401], [-9.638, 1.261, 13.408], [-19.924, 1.263, 13.407], [-1.218, 0.498, 13.79], [-11.458, 0.485, 13.778], [-3.936, 0.451, 13.578], [-14.173, 0.497, 13.739], [-9.019, 4.975, 13.834], [-19.307, 5.018, 13.943], [-6.35, 5.202, 14.417], [-16.633, 5.034, 13.946], [-4.446, 4.152, 14.338], [-14.765, 4.128, 14.316], [-0.621, 4.115, 14.34], [-10.86, 4.118, 14.336], [-7.709, 3.605, 14.51], [-17.959, 3.574, 14.462], [-2.561, 3.356, 14.701], [-12.829, 3.417, 14.666], [-9.47, 2.568, 15.044], [-19.781, 2.598, 14.955], [-5.857, 2.687, 14.924], [-16.134, 2.613, 14.944], [-4.139, 9.843, 16.97], [-4.14, 7.078, 16.893], [-6.432, 5.567, 16.694], [-6.401, 8.299, 16.888], [-8.722, 6.83, 16.749], [-11.008, 5.33, 16.856], [-8.715, 9.596, 16.974], [-10.97, 8.063, 16.782], [-13.304, 6.48, 16.814], [-15.584, 4.979, 16.883], [-13.271, 9.216, 16.708], [-15.604, 7.704, 16.854], [-17.858, 6.185, 16.943], [-20.113, 4.709, 16.881], [-17.851, 8.935, 17.057], [-20.113, 7.439, 16.843], [-1.862, 5.894, 16.798], [-1.897, 8.634, 16.692], [-2.591, 10.052, 19.194], [-2.602, 7.31, 19.15], [-4.901, 5.763, 19.19], [-4.889, 8.488, 19.241], [-7.183, 6.96, 19.13], [-9.452, 5.482, 19.196], [-7.156, 9.715, 19.182], [-9.455, 8.197, 19.213], [-11.741, 6.694, 19.171], [-13.994, 5.149, 19.138], [-11.73, 9.414, 19.155], [-14.015, 7.9, 19.13], [-16.28, 6.386, 19.209], [-18.588, 4.853, 19.257], [-16.279, 9.124, 19.252], [-18.599, 7.574, 19.265], [-20.864, 6.092, 19.148], [-20.883, 8.816, 19.15], [-1.054, 4.718, 21.497], [-1.054, 7.455, 21.497], [-3.336, 5.935, 21.497], [-3.336, 8.672, 21.497], [-5.618, 7.151, 21.497], [-7.9, 5.63, 21.497], [-5.618, 9.888, 21.497], [-7.9, 8.368, 21.497], [-10.182, 6.847, 21.497], [-12.464, 5.326, 21.497], [-10.182, 9.584, 21.497], [-12.464, 8.063, 21.497], [-14.746, 6.543, 21.497], [-17.028, 5.022, 21.497], [-14.746, 9.28, 21.497], [-17.028, 7.759, 21.497], [-19.31, 6.239, 21.497], [-19.31, 8.976, 21.497], [-4.097, 9.99, 23.744], [-4.097, 7.252, 23.744], [-6.379, 5.732, 23.744], [-6.379, 8.469, 23.744], [-8.661, 6.948, 23.744], [-10.943, 5.428, 23.744], [-8.661, 9.686, 23.744], [-10.943, 8.165, 23.744], [-13.225, 6.644, 23.744], [-15.507, 5.124, 23.744], [-13.225, 9.381, 23.744], [-15.507, 7.861, 23.744], [-17.789, 6.34, 23.744], [-20.071, 4.82, 23.744], [-17.789, 9.077, 23.744], [-20.071, 7.557, 23.744], [-1.815, 6.036, 23.744], [-1.815, 8.773, 23.744]]}, "structure_relaxed_by_DFT": {"cell_angstrom": [[0.0, 5.474, 0.0], [-20.538, 0.0, 0.0], [0.0, 0.0, 29.244]], "elements": ["N", "N", "N", "N", "N", "N", "Ta", "Ta", "Ta", "Ta", "Ta", "Ta", "N", "N", "N", "N", "N", "N", "N", "N", "Ta", "Ta", "Ta", "Ta", "Ta", "Ta", "N", "N", "N", "N", "N", "N", "N", "N", "N", "N", "N", "N", "Ta", "Ta", "Ta", "Ta", "Ta", "Ta", "N", "N", "N", "N", "N", "N", "N", "N", "Ta", "Ta", "Ta", "Ta", "Ta", "Ta", "N", "N", "N", "N", "N", "N", "N", "N", "N", "N", "N", "N", "Ta", "Ta", "Ta", "Ta", "Ta", "Ta", "N", "N", "N", "N", "N", "N", "N", "N", "Ta", "Ta", "Ta", "Ta", "Ta", "Ta", "N", "N", "N", "N", "N", "N", "Pd", "Pd", "Pd", "Pd", "Pd", "Pd", "Pd", "Pd", "Pd", "Pd", "Pd", "Pd", "Pd", "Pd", "Pd", "Pd", "Pd", "Pd", "Pd", "Pd", "Pd", "Pd", "Pd", "Pd", "Pd", "Pd", "Pd", "Pd", "Pd", "Pd", "Pd", "Pd", "Pd", "Pd", "Pd", "Pd", "Pd", "Pd", "Pd", "Pd", "Pd", "Pd", "Pd", "Pd", "Pd", "Pd", "Pd", "Pd", "Pd", "Pd", "Pd", "Pd", "Pd", "Pd", "Pd", "Pd", "Pd", "Pd", "Pd", "Pd", "Pd", "Pd", "Pd", "Pd", "Pd", "Pd", "Pd", "Pd", "Pd", "Pd", "Pd", "Pd"], "positions_angstrom": [[-0.776, 0.036, 5.5], [-11.045, 0.036, 5.5], [-4.36, 0.037, 5.501], [-14.629, 0.037, 5.501], [-7.702, 4.826, 5.829], [-17.972, 4.826, 5.829], [-2.567, 4.678, 6.057], [-12.836, 4.678, 6.057], [-5.754, 4.143, 6.212], [-16.023, 4.143, 6.212], [-9.651, 4.142, 6.213], [-19.92, 4.142, 6.213], [-1.256, 3.118, 6.431], [-11.525, 3.118, 6.431], [-3.881, 3.115, 6.414], [-14.15, 3.115, 6.414], [-9.062, 2.206, 6.679], [-19.332, 2.206, 6.679], [-6.342, 2.207, 6.684], [-16.611, 2.207, 6.684], [-4.527, 1.451, 7.017], [-14.796, 1.451, 7.017], [-0.609, 1.45, 7.02], [-10.878, 1.45, 7.02], [-7.702, 0.859, 7.236], [-17.971, 0.859, 7.236], [-2.568, 0.352, 7.558], [-12.837, 0.352, 7.558], [-9.551, 5.156, 7.774], [-19.82, 5.156, 7.774], [-5.855, 5.155, 7.775], [-16.124, 5.155, 7.775], [-0.764, 1.585, 9.109], [-11.033, 1.585, 9.109], [-4.371, 1.586, 9.109], [-14.64, 1.586, 9.109], [-7.702, 0.893, 9.326], [-17.972, 0.893, 9.326], [-2.568, 0.529, 9.588], [-12.837, 0.529, 9.588], [-5.751, 5.379, 9.769], [-16.02, 5.379, 9.769], [-9.652, 5.379, 9.769], [-19.921, 5.379, 9.769], [-1.223, 4.551, 10.082], [-11.492, 4.551, 10.082], [-3.912, 4.551, 10.082], [-14.181, 4.551, 10.082], [-9.044, 3.647, 10.398], [-19.312, 3.647, 10.392], [-6.36, 3.641, 10.393], [-16.629, 3.646, 10.393], [-4.529, 2.82, 10.699], [-14.795, 2.819, 10.694], [-0.606, 2.82, 10.697], [-10.881, 2.817, 10.7], [-7.705, 2.202, 10.917], [-17.97, 2.206, 10.905], [-2.569, 1.847, 11.125], [-12.827, 1.838, 11.134], [-9.51, 1.152, 11.354], [-19.78, 1.154, 11.346], [-5.914, 1.132, 11.38], [-16.163, 1.152, 11.344], [-0.754, 2.983, 12.726], [-11.001, 2.959, 12.747], [-4.386, 3.002, 12.733], [-14.642, 2.983, 12.717], [-7.718, 2.307, 12.968], [-17.969, 2.272, 12.946], [-2.565, 1.867, 13.167], [-12.829, 1.881, 13.191], [-5.758, 1.275, 13.436], [-15.998, 1.238, 13.38], [-9.654, 1.241, 13.387], [-19.939, 1.237, 13.383], [-1.231, 0.47, 13.766], [-11.471, 0.461, 13.772], [-3.934, 0.446, 13.62], [-14.17, 0.461, 13.717], [-9.027, 4.949, 13.827], [-19.313, 4.992, 13.929], [-6.379, 5.161, 14.342], [-16.639, 5.014, 13.962], [-4.44, 4.134, 14.33], [-14.757, 4.114, 14.31], [-0.638, 4.111, 14.33], [-10.881, 4.11, 14.338], [-7.727, 3.559, 14.498], [-17.967, 3.536, 14.445], [-2.566, 3.295, 14.675], [-12.83, 3.344, 14.645], [-9.496, 2.54, 15.012], [-19.781, 2.566, 14.914], [-5.862, 2.655, 14.903], [-16.145, 2.576, 14.904], [-4.148, 9.809, 16.914], [-4.152, 7.042, 16.853], [-6.448, 5.53, 16.644], [-6.418, 8.263, 16.854], [-8.74, 6.791, 16.668], [-11.032, 5.262, 16.832], [-8.738, 9.555, 16.937], [-11.001, 7.988, 16.806], [-13.308, 6.449, 16.764], [-15.588, 4.952, 16.852], [-13.281, 9.182, 16.674], [-15.594, 7.681, 16.806], [-17.867, 6.145, 16.885], [-20.127, 4.669, 16.84], [-17.857, 8.896, 17.0], [-20.127, 7.392, 16.788], [-1.886, 5.844, 16.776], [-1.904, 8.592, 16.67], [-2.584, 10.047, 19.152], [-2.593, 7.305, 19.101], [-4.894, 5.764, 19.135], [-4.882, 8.485, 19.186], [-7.178, 6.963, 19.064], [-9.44, 5.49, 19.136], [-7.149, 9.725, 19.122], [-9.446, 8.192, 19.173], [-11.736, 6.687, 19.127], [-13.988, 5.15, 19.088], [-11.722, 9.407, 19.124], [-14.003, 7.899, 19.07], [-16.275, 6.388, 19.151], [-18.58, 4.854, 19.191], [-16.272, 9.122, 19.2], [-18.59, 7.569, 19.202], [-20.855, 6.088, 19.09], [-20.876, 8.808, 19.1], [-1.027, 4.747, 21.433], [-1.027, 7.484, 21.433], [-3.309, 5.964, 21.433], [-3.309, 8.701, 21.433], [-5.591, 7.18, 21.433], [-7.873, 5.659, 21.433], [-5.591, 9.917, 21.433], [-7.873, 8.396, 21.433], [-10.155, 6.876, 21.433], [-12.437, 5.355, 21.433], [-10.155, 9.613, 21.433], [-12.437, 8.092, 21.433], [-14.719, 6.572, 21.433], [-17.001, 5.051, 21.433], [-14.719, 9.309, 21.433], [-17.001, 7.788, 21.433], [-19.283, 6.268, 21.433], [-19.283, 9.005, 21.433], [-4.07, 10.018, 23.68], [-4.07, 7.281, 23.68], [-6.352, 5.761, 23.68], [-6.352, 8.498, 23.68], [-8.634, 6.977, 23.68], [-10.916, 5.457, 23.68], [-8.634, 9.714, 23.68], [-10.916, 8.194, 23.68], [-13.198, 6.673, 23.68], [-15.48, 5.152, 23.68], [-13.198, 9.41, 23.68], [-15.48, 7.89, 23.68], [-17.762, 6.369, 23.68], [-20.044, 4.848, 23.68], [-17.762, 9.106, 23.68], [-20.044, 7.586, 23.68], [-1.788, 6.065, 23.68], [-1.788, 8.802, 23.68]]}, "run_times": ["search of a film's placings with PET-MAD (168 atoms): 109 s on 16 vCPUs (Intel Xeon).", "r²SCAN+rVV10 relaxation of a slab, 5 runs (72 to 168 atoms): 113 to 2,724 s each on 16 vCPUs (AMD EPYC, Intel Xeon).", "r²SCAN+rVV10 levels of a slab (168 atoms): 278 s on 16 vCPUs (AMD EPYC)."]}